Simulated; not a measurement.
{"formula": "Sc6CoAl2", "space_group": "P-62m", "property": "orbital make-up of the electronic states", "method": {"name": "r²SCAN, with Löwdin's projections of the states", "program": "our DFT code", "known_error": "In our tests on 61 crystals, our DFT code and VASP agreed within 0.05 eV on a centre and 1 point on a share nine times in ten, but another choice of orbitals often changes a share by 10 to 60% of itself, and typically moves a centre by 0.1 eV, or by 0.3 for an early metal's d and 0.7 for a metal's p."}, "notes": ["Our DFT code projects the states on free atoms' orbitals, made orthogonal by Löwdin's method, and our own script averages over energy, so counts and shares are approximate.", "A shell's centre is the mean energy of the middle 80% of its filled states, over all its element's atoms, and its marks are the means around their 10% and 90% points. Its count includes its share of the bonds, so a formally empty shell has one too.", "Energies are from the Fermi level, and states are counted down to −12 eV, or −17 for Sc 3d and Al 3p. A shell may have gaps between its marks, so its centre is a mean and needn't be a level. Weight in a distant band can pull a mark far out, and the centre too.", "Densities of states are of both spins, and are converged to about 5%, except beside narrow peaks and in dips. Those at the Fermi level are averaged over about 0.1 eV, so beside a steep edge they take in its tail.", "The rest of the states lies in shells that aren't named, such as most elements' outer s, or in no orbital, as between the atoms. Most metals' empty p shells aren't projected on, so their neighbours' counts and shares take in part of that weight.", "The d shell of Sc is wide enough to take in part of the neighbours' states, so its weight in the filled states and at the Fermi level can be too high.", "The remaining notes are on the crystal's structure and ground state.", "r²SCAN puts the magnetic metals Cr, Fe and Co too low in energy beside many of their compounds, so one that has been made can seem unstable, most of all where that element is among its competing phases.", "r²SCAN can give a metal moments that are too large, or that the real one lacks, and can choose the wrong order."], "values": {"filled_shells": {"Sc 3d": {"electrons_per_atom": 1.8, "centre_eV": -1.24, "lower_mark_eV": -3.1, "upper_mark_eV": -0.2}, "Co 3d": {"electrons_per_atom": 7.9, "centre_eV": -1.83, "lower_mark_eV": -2.6, "upper_mark_eV": -1.0}, "Al 3p": {"electrons_per_atom": 2.7, "centre_eV": -1.76, "lower_mark_eV": -4.0, "upper_mark_eV": -0.5}}, "states_at_the_fermi_level_per_eV_per_atom": 0.55, "mean_states_per_eV_per_atom_in_ranges_from_the_fermi_level": {"−1.5 to 0 eV": 1.03, "−0.3 to 0 eV": 0.79, "0 to 0.3 eV": 0.84, "0 to 1.5 eV": 0.95}, "shares_at_the_fermi_level_percent": {"Sc 3d": 74, "Al 3p": 10, "Co 3d": 4, "the rest": 12}, "states_at_the_fermi_level_per_eV_per_atom_of_its_element": {"Sc 3d": 0.61, "Co 3d": 0.18, "Al 3p": 0.25}}, "structure": {"cell": {"a": 8.013, "c": 3.393}, "sites": [["Sc", "3f", 0.394, 0, 0], ["Sc", "3g", 0.753, 0, 0.5], ["Co", "1a", 0, 0, 0], ["Al", "2d", "1/3", "2/3", 0.5]], "relaxed_in": "r²SCAN", "starting_structure": "a calculated one from the Open Quantum Materials Database"}, "ground_state": {"method": "r²SCAN", "program": "our DFT code", "energy_above_hull_meV_per_atom": 37, "magnetic_order": "ferromagnetic"}, "notes_on_the_results": {"notes": ["Within 1.5 eV of the Fermi level the density of states, per eV and atom and averaged over about 0.1 eV, is highest (1.31) at −0.70 eV. It stays above half of that from −2.68 to −0.12 eV, which reaches beyond those 1.5 eV. Within 1.5 eV of the Fermi level it is lowest (0.55) at the Fermi level."]}, "run_times": {"this_property": ["Our DFT code, r²SCAN single point with density of states (9 atoms, 275 k-points, 1,900-point k-mesh for the density of states, spin-polarised): 3.0 min on 16 vCPUs (AMD EPYC)."]}}